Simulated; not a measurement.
{"formula": "BaCa(O2)2", "space_group": "P-1", "property": "surface energy and band edges", "of": {"face": "(1 -1 0)", "termination": "O, with BaCaO2 at 0.25 Å beneath it as cut"}, "method": {"name": "r²SCAN on a slab, with HSE06 for the band edges that are marked so", "program": "dft", "known_error": "In our tests on ten faces, ionisation energies were on average 0.4 eV off in HSE06 and 0.8 in r²SCAN, and up to 1.1 and 1.7 too low (MgO), and seven faces' affinities 0.3 and 0.4 eV off on average, and up to 0.9 and 1.2; the surface energy is untested."}, "notes": ["The band edges are the crystal's own, and leave out the face's states in the gap.", "The cut breaks 11.5 Ba–O (2.69 to 2.71 Å) and 5.7 Ca–O (2.42 Å) bonds per nm², for the two new faces together.", "The slab is bare and stoichiometric. A learned potential (PET-OMat) chose its cut and starting positions, from which r²SCAN relaxed it, with its middle held. A reconstruction may have been missed.", "The remaining notes are on the crystal's structure and ground state.", "The gap in r²SCAN is typically 20 to 30% too narrow, by our tests."], "caution": "Some of these results are doubtful; see the notes after them.", "structure": {"cell": {"a": 3.963, "b": 4.114, "c": 5.643, "alpha": 88.51, "beta": 87.45, "gamma": 80.05}, "sites": [["Ba", "1a", 0, 0, 0], ["Ca", "1h", 0.5, 0.5, 0.5], ["O", "2i", 0.0641, 0.1594, 0.4968], ["O", "2i", 0.4251, 0.4318, 0.8997]], "relaxed_in": "r²SCAN", "starting_structure": "a calculated one from the Open Quantum Materials Database", "slab": {"atoms": 42, "thickness_A": 18.2, "surface_cell": {"a": 5.64, "b": 6.19, "gamma": 92.6}}}, "values": {"surface_energy_J_per_m2": 0.46, "ionisation_energy_eV": 3.85, "electron_affinity_eV": 0.73, "ionisation_energy_hse06_eV": 4.69, "electron_affinity_hse06_eV": 0.05, "filled_surface_states_above_valence_top_eV": 0.24, "tensile_surface_stress_averaged_over_directions_N_per_m": 1.1, "outer_atoms_move_out_from_slab_middle_A": {"O": -0.54}}, "ground_state": {"method": "r²SCAN", "program": "dft", "energy_above_hull_meV_per_atom": 72, "magnetic_order": "none"}, "notes_on_the_results": {"notes": ["The surface stress isn't converged with thickness: a thinner slab gives 1.3 N/m."]}, "run_times": {"this_property": ["The learned potential PET-OMat, first guess at the structure, which DFT may not use (6 atoms): 11 s on 4 vCPUs (AMD EPYC).", "The learned potential PET-OMat, screening and relaxations of candidate slabs, 3 runs (at most 128 atoms): from 88 s (1 face) to 7.8 min (13 faces) on 16 vCPUs (AMD EPYC), summing to 11 min.", "r²SCAN relaxation in a fixed cell, 8 runs (cell with vacuum): from 10 s (18 atoms, 20 k-points, 4 steps) to 40 s (42 atoms, 9 k-points, 5 steps) on 16 vCPUs, summing to 3.0 min.", "r²SCAN single point, 9 runs: from 5 s (6 atoms, 128 k-points) to 41 s (30 atoms, 6 k-points, cell with vacuum) on 4 vCPUs, summing to 2.4 min.", "r²SCAN single point, 11 runs: from 8 s (30 atoms, 16 k-points, cell with vacuum) to 1.8 min (48 atoms, 98 k-points, cell with vacuum) on 16 vCPUs, summing to 4.6 min.", "r²SCAN single point with band energies, 4 runs (cell with vacuum): from 23 s (24 atoms, 30 k-points, bands at 56 k-points) to 44 s (48 atoms, 18 k-points, bands at 35 k-points) on 16 vCPUs (AMD EPYC), summing to 2.2 min.", "r²SCAN single point with band energies, 2 runs (6 atoms, bands at 1 k-point): 4 s (80 k-points) and 7 s (60 k-points) on 4 vCPUs.", "HSE06 single point with band energies (6 atoms, 60 k-points, bands at 5 k-points): 10 s on 16 vCPUs (Intel Xeon).", "HSE06 single point, 4 runs (cell with vacuum): from 17 s (18 atoms, 12 k-points) to 47 s (36 atoms, 8 k-points) on 16 vCPUs (AMD EPYC), summing to 1.9 min.", "Together these used 6.4 vCPU-hours.", "These runs were for 4 cuts of its faces together."]}}